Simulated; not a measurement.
{"formula": "K2NaGaO3", "space_group": "Cmme", "property": "band gap under pressure", "method": {"name": "r²SCAN, from cells of slightly less and more volume with the shape and atoms relaxed, at 0 K", "program": "dft", "known_error": "In our tests of r²SCAN on nine mostly stiff crystals without moments, the gap's dE/d ln V was on average 1.0 eV from the measured one and its dE/dP 7 meV per GPa, though a soft crystal's error per GPa can be many times that."}, "notes": ["The remaining notes are on the crystal's structure and ground state.", "The gap in r²SCAN is typically 20 to 30% too narrow, by our tests."], "structure": {"cell": {"a": 6.112, "b": 10.986, "c": 6.635}, "sites": [["K", "4a", 0.25, 0, 0], ["K", "4g", 0, 0.25, 0.3442], ["Na", "4b", 0.25, 0, 0.5], ["Ga", "4g", 0, 0.25, 0.8333], ["O", "4e", 0.25, 0.25, 0], ["O", "8m", 0, 0.1081, 0.6885]], "relaxed_in": "r²SCAN", "starting_structure": "a calculated one, made by putting other elements into a structure from the Materials Project or the Crystallography Open Database and relaxing it with the learned potential PET-OMat"}, "values": {"gap_slope_with_pressure_meV_per_GPa": 86.4, "gap_slope_with_log_volume_eV": -5.38, "least_direct_gap_slope_with_log_volume_eV": -5.2, "hydrostatic_bulk_modulus_GPa": 62.2}, "ground_state": {"method": "r²SCAN", "program": "dft", "energy_above_hull_meV_per_atom": 0, "band_gap_eV": 3.35, "magnetic_order": "none"}, "notes_on_the_results": {"notes": ["With 2% less and more volume (steps of 0.02 in ln V), and the shape and atoms relaxed, the pressure changes by +1.30 and −1.19 GPa, which is a bulk modulus of 62.2 GPa. Each 1% of volume changes a by 0.30%, b by 0.43% and c by 0.27%.", "The r²SCAN gap changes by +108 meV when squeezed and by −107 meV when stretched, so dE/d ln V is −5.38 eV and dE/dP is 86.4 meV per GPa.", "The least direct gap changes by +105 meV when squeezed and by −103 meV when stretched, so its dE/d ln V is −5.20 eV and its dE/dP is 83.6 meV per GPa."]}, "run_times": {"this_property": ["r²SCAN relaxation in a fixed cell, 6 runs (14 atoms, 180 k-points): from 9 s (2 steps) to 16 s (4 steps) on 16 vCPUs (Intel Xeon), summing to 77 s.", "r²SCAN single point with band energies, 3 runs (14 atoms, 48 k-points, bands at 36 k-points): 13 to 14 s each on 4 vCPUs (Intel Xeon), summing to 41 s.", "Together these used 23 vCPU-minutes."]}}